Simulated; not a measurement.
{"subject": "A step of wet etching: the Mo–O bond of MoO₂(OH)–OMoO₂OH, attacked in water by HF, with no further water molecules", "context": "The cluster is a free molecule that stands for one site of MoO₃, as on the metal in an oxidising bath, with no lattice to hold it. A metal starts with at most four neighbours here, fewer than it has in many solids, and so may react far more easily than its film. Its levels include its uptake of water, which is taken to be fast, so they aren't like for like with a nonmetal's. It can take up only the case's own few waters, which it shares with any second metal, so it may still have too few. The etchant is met in dilute HF. Clusters and etchants are crossed systematically, so this needn't be a workable etch, and one step's rate isn't a film's etch rate.", "cluster_smiles": "[O]=[Mo](=[O])([OH])[O:2][Mo:1](=[O])(=[O])[OH]", "etchant_smiles": "[FH:3]", "numbered_atoms": "1 is the centre, 2 leaves it, and 3 or an atom like it attacks. Protons on N, O, S and halogens are free to move, so the names are of the starting forms.", "total_charge": 0, "method": {"search": "A learned potential (OrbMol-v2), with a correction for the solvent that we fitted to DFT, searched at random for the complexes, intermediates and saddles, with protons passing directly or by way of the other molecules. It kept only paths on which the named etchant breaks the named bond, though a water may bind the centre too, and which leave the cluster's other bonds whole. So an attack by another of the molecules, on another bond or on a capping group may be faster. It also left out structures with a further bridge to a metal, which can be much lower. Most of that search ran on a quicker network that we taught to copy the potential, which then refined the lowest. A second search tried more of the waters on each metal, and other ways of sharing them and their protons, at the minima and saddles of the likelier paths, and a third did so again at those that then seemed to decide the barrier. DFT converged those that seemed clearly lower, and ωB97M-V chose among them. B3LYP-D4 binds each of a metal's ligands about 10 kJ/mol more weakly than ωB97M-V. That, and its liking for H₃O⁺, were then allowed for in choosing those forms, the paths and the side wells. All structures are closed shells, so no path by way of radicals, or of the solid's own electrons and holes, was searched.", "structures_and_vibrations": "B3LYP-D4 in PySCF, in a C-PCM continuum of water with SMD's radii (but at least 2 Å for metals), then converged the lowest candidates, followed each saddle downhill to both its ends by relaxations in short steps, and gave the vibrations, by differences of its forces. Its basis is def2-SVP on H to F, and def2-TZVP on heavier atoms without the main groups' f functions, with diffuse functions on N, chalcogens and halogens. Every structure, vibration and energy here is from DFT or beyond. ", "energies": "Final energies are single points by PySCF, in the def2-TZVPD basis with density fitting, in SMD's continuum of water at 25 °C, with SMD18's radii for Br and I and at least 2 Å for each metal. Elements past Kr have def2's scalar-relativistic core potentials, and there is no other relativity, no spin–orbit coupling and no counterpoise correction. The second continuum is C-PCM, with 1.2 times the van der Waals radii (1.32 Å for H, and at least 2.4 Å for metals) and no surface tensions. The values in a vacuum are on the same structures. There most ions with two or more negative charges don't bind their last electrons, which only the basis holds in. CCSD(T) is a composite estimate of its basis limit in a vacuum, with ωB97M-V's solvation energy added: Hartree–Fock in quadruple zeta, MP2's correlation extrapolated from triple and quadruple zeta (both by PySCF), and Psi4's DLPNO-CCSD(T) less its local MP2 in triple zeta, with its normal cut-offs, but for a tight one on pairs and looser ones on triples. The bases are jun-cc-pV(n+d)Z for H, B to F and Al to Cl, cc-pwCVnZ for the d block, and aug-cc-pwCVnZ less its highest diffuse shell for the heavier p block, with core potentials from Cu on. The d block's outer cores and the heavier p block's d shells are correlated, and other cores are frozen. On 14 small reactions of ours, the local approximation was 0.014 eV (0.6% of their mean size) from canonical CCSD(T) on average, and at most 0.04 eV (3%), and bound every complex a little too weakly.", "charges_and_bond_orders": "Charges, Wiberg's bond orders (both in intrinsic atomic orbitals) and frontier levels are ωB97M-V's in SMD. Atoms are numbered by their lines in that point's own structure, and angles are in degrees.", "free_energies": "A free energy adds to each method's energy the zero-point and thermal terms of a rigid rotor and harmonic oscillator, with Grimme's free-rotor entropy for soft modes, at 1 mol/L. Each state is the lowest arrangement that was found for it, with no symmetry number or entropy of conformers, so values are for one bond. Changes of conformer and of hydrogen bonds, the moves of protons away from an intermediate's centre or within the reactants' and products' complexes, and a metal's uptake of water are all taken to be fast.", "barriers_and_rates": "The barrier is the largest rise in free energy along the path, from the separate reactants, their complex, or any intermediate that is reached before that rise's top. B3LYP-D4, with estimated thermal terms, judges which minima off the path are so reached. But where such a minimum seemed deep enough to raise the barrier, and its way in lay within about 30 kJ/mol of that top, ωB97M-V at 25 °C settles it for all methods. Every method's barrier is along the path that is lowest by ωB97M-V, which needn't be its own lowest. Rates are Eyring's, with no tunnelling or recrossing. The continuum is that of pure water at 25 °C at every temperature, which is a rough stand-in for a hot or concentrated bath, and its own entropy is counted in the energy. Bringing molecules together costs a gas's entropy here, so a barrier from the separate reactants probably grows too fast with temperature, by roughly 15 kJ/mol in 100 K, and these rates give no reliable activation energy."}, "known_errors": "These calculations missed their check against measurements, in every method. On 31 measured rates of molecules in water, ωB97M-V's barriers are 13 kJ/mol (17%) off on average, which is over a hundredfold in rate. It orders 49 of 53 clearly different pairs of molecules' rates rightly, but its differences are about as far off as the measured ones are large. Against 19 etch rates of Si, Ge and their compounds, each taken as one site's barrier, it's 27 kJ/mol (30%) off, and orders only 16 of 21 clear pairs rightly, so it doesn't predict selectivities. Its 22 activation energies are 30 kJ/mol (51%) too low on average. No molecule tested an oxidation, fluoride's attack on Si, or any bond of Si or Ge but Si–O, and nothing tested HfO₂, ZrO₂, a low-k film or any III–V compound but AlN. For metals, ωB97M-V's barriers are 15 kJ/mol (29%) too low on average for eight exchanges on dissolved Al and Ga. Against nine etch rates of metals' oxides they are 44 (54%) too low, and order only 8 of 14 clear pairs rightly. In our own tests, three new searches in place of the one, with an earlier and less thorough way of following them up, moved 102 barriers by 4 kJ/mol (6%) on average, 13 of them by over 10, and by at most 26. Converging and vibrating the structures again in a triple-zeta basis on every atom moved 21 smaller cases' barriers by 1.2 kJ/mol (1.4%) on average, and by at most 4. The forces leave out the grid's response. Adding it, on a finer grid, moved 34 structures' free energies by 0.3 kJ/mol on average (0.4% of a typical barrier), and by at most 3.", "separate_reactants": {"about": "The zero of every level is the cluster alone at 1 mol/L, and the etchant together with its waters at 1 mol/L, each in the continuum. Its metal has taken up no more water there, so the other levels include any that it then binds.", "cluster": {"centre": "Mo6", "centre's_charge": 1.97, "centre's_neighbours": [{"atoms": "Mo6–O5", "group": "O(Mo), which leaves", "length_ang": 1.88, "bond_order": 0.76, "charge": -0.8, "hydrogen_bonds_accepted": 0}, {"atoms": "Mo6–O7", "group": "O", "length_ang": 1.697, "bond_order": 1.72, "charge": -0.62, "hydrogen_bonds_accepted": 0, "angle_from_the_leaving_atom": 110}, {"atoms": "Mo6–O8", "group": "O", "length_ang": 1.695, "bond_order": 1.73, "charge": -0.61, "hydrogen_bonds_accepted": 0, "angle_from_the_leaving_atom": 108}, {"atoms": "Mo6–O9", "group": "OH", "length_ang": 1.867, "bond_order": 0.87, "charge": -0.77, "hydrogen_bonds_accepted": 0, "angle_from_the_leaving_atom": 111}], "highest_filled_eV": -11.493, "lowest_empty_eV": -0.696, "imaginary_modes_counted_as_real_per_cm": ["28i"]}, "etchant_with_its_waters": {"molecules": "HF", "highest_filled_eV": -14.328}}, "mechanism": "binding first: the metal takes a new group, beside its waters or in place of one, and the bond breaks afterwards", "lowest_path_found": [{"point": "the reactants' complex", "molecules": "Mo₂H₂O₇ + HF", "free_energy_at_25_C_kJ_per_mol": {"ωB97M-V": 13.2, "PBE0-D3(BJ)": 8.4, "r²SCAN-D4": 5.7, "LC-ωPBE-D3(BJ)": 14.4, "ωB97M-V in C-PCM": 21.7}, "energy_without_thermal_terms_by_ωB97M-V_kJ_per_mol": -27.1, "centre": "Mo6", "centre's_charge": 1.96, "centre's_neighbours": [{"atoms": "Mo6–O5", "group": "O(Mo), which leaves", "length_ang": 1.895, "bond_order": 0.72, "charge": -0.79, "hydrogen_bonds_accepted": 0}, {"atoms": "Mo6–O7", "group": "O", "length_ang": 1.697, "bond_order": 1.72, "charge": -0.62, "hydrogen_bonds_accepted": 0, "angle_from_the_leaving_atom": 109}, {"atoms": "Mo6–O8", "group": "O", "length_ang": 1.695, "bond_order": 1.74, "charge": -0.61, "hydrogen_bonds_accepted": 0, "angle_from_the_leaving_atom": 110}, {"atoms": "Mo6–O9", "group": "OH", "length_ang": 1.859, "bond_order": 0.9, "charge": -0.76, "hydrogen_bonds_accepted": 0, "angle_from_the_leaving_atom": 110}]}, {"point": "saddle 1", "what": "Between the two ends of its descents, Mo6–F10 forms and H13 moves from F10 to O3.", "unstable_mode_per_cm": "453i", "that_mode_mostly_changes": ["F10–H13", "O3–H13"], "free_energy_at_25_C_kJ_per_mol": {"ωB97M-V": 41.6, "PBE0-D3(BJ)": 40.9, "r²SCAN-D4": 24.2, "LC-ωPBE-D3(BJ)": 42.3, "ωB97M-V in C-PCM": 37.9}, "energy_without_thermal_terms_by_ωB97M-V_kJ_per_mol": 7.4, "centre": "Mo6", "centre's_charge": 1.94, "centre's_neighbours": [{"atoms": "Mo6–O5", "group": "O(Mo), which leaves", "length_ang": 1.989, "bond_order": 0.53, "charge": -0.75, "hydrogen_bonds_accepted": 0}, {"atoms": "Mo6–O7", "group": "O", "length_ang": 1.691, "bond_order": 1.77, "charge": -0.58, "hydrogen_bonds_accepted": 0, "angle_from_the_leaving_atom": 109}, {"atoms": "Mo6–O8", "group": "O", "length_ang": 1.694, "bond_order": 1.8, "charge": -0.56, "hydrogen_bonds_accepted": 0, "angle_from_the_leaving_atom": 95}, {"atoms": "Mo6–O9", "group": "OH", "length_ang": 1.891, "bond_order": 0.83, "charge": -0.78, "hydrogen_bonds_accepted": 0, "angle_from_the_leaving_atom": 134}, {"atoms": "Mo6–F10", "group": "F", "length_ang": 2.235, "bond_order": 0.21, "charge": -0.59, "hydrogen_bonds_accepted": 1, "angle_from_the_leaving_atom": 79}], "other_changing_bonds": [{"atoms": "O3–H13", "length_ang": 1.149, "bond_order": 0.48}, {"atoms": "F10–H13", "length_ang": 1.223, "bond_order": 0.33}], "other_imaginary_modes_counted_as_real_per_cm": ["21i"]}, {"point": "intermediate 1", "what": "an intermediate with the bond whole, and a new group other than water on the metal", "molecules": "Mo₂H₃O₇F", "free_energy_at_25_C_kJ_per_mol": {"ωB97M-V": -19.1, "PBE0-D3(BJ)": -13.2, "r²SCAN-D4": -24.3, "LC-ωPBE-D3(BJ)": -18.9, "ωB97M-V in C-PCM": -23.0}, "energy_without_thermal_terms_by_ωB97M-V_kJ_per_mol": -64.3, "centre": "Mo6", "centre's_charge": 1.98, "centre's_neighbours": [{"atoms": "Mo6–O5", "group": "O(Mo), which leaves", "length_ang": 1.908, "bond_order": 0.71, "charge": -0.79, "hydrogen_bonds_accepted": 0}, {"atoms": "Mo6–O7", "group": "O", "length_ang": 1.685, "bond_order": 1.8, "charge": -0.56, "hydrogen_bonds_accepted": 0, "angle_from_the_leaving_atom": 107}, {"atoms": "Mo6–O8", "group": "O", "length_ang": 1.696, "bond_order": 1.78, "charge": -0.57, "hydrogen_bonds_accepted": 0, "angle_from_the_leaving_atom": 98}, {"atoms": "Mo6–O9", "group": "OH₂", "length_ang": 2.3, "bond_order": 0.21, "charge": -0.73, "hydrogen_bonds_accepted": 0, "angle_from_the_leaving_atom": 78}, {"atoms": "Mo6–F10", "group": "F", "length_ang": 1.903, "bond_order": 0.6, "charge": -0.54, "hydrogen_bonds_accepted": 0, "angle_from_the_leaving_atom": 138}]}, {"point": "saddle 2", "what": "Between the two ends of its descents, Mo6–O5 breaks.", "unstable_mode_per_cm": "86i", "that_mode_mostly_changes": ["O5–Mo6"], "free_energy_at_25_C_kJ_per_mol": {"ωB97M-V": 16.8, "PBE0-D3(BJ)": 18.0, "r²SCAN-D4": 11.2, "LC-ωPBE-D3(BJ)": 16.3, "ωB97M-V in C-PCM": 25.3}, "energy_without_thermal_terms_by_ωB97M-V_kJ_per_mol": -25.6, "centre": "Mo6", "centre's_charge": 2.03, "centre's_neighbours": [{"atoms": "Mo6–O5", "group": "O(Mo), which leaves", "length_ang": 3.378, "bond_order": 0, "charge": -0.63, "hydrogen_bonds_accepted": 0}, {"atoms": "Mo6–O7", "group": "O", "length_ang": 1.685, "bond_order": 1.8, "charge": -0.56, "hydrogen_bonds_accepted": 0, "angle_from_the_leaving_atom": 167}, {"atoms": "Mo6–O8", "group": "O", "length_ang": 1.7, "bond_order": 1.67, "charge": -0.6, "hydrogen_bonds_accepted": 1, "angle_from_the_leaving_atom": 84}, {"atoms": "Mo6–O9", "group": "OH", "length_ang": 1.854, "bond_order": 0.92, "charge": -0.74, "hydrogen_bonds_accepted": 0, "angle_from_the_leaving_atom": 63}, {"atoms": "Mo6–F10", "group": "F", "length_ang": 1.868, "bond_order": 0.66, "charge": -0.51, "hydrogen_bonds_accepted": 0, "angle_from_the_leaving_atom": 71}]}, {"point": "the products' complex", "molecules": "MoH₂O₄ + MoHO₃F", "free_energy_at_25_C_kJ_per_mol": {"ωB97M-V": 10.6, "PBE0-D3(BJ)": 10.5, "r²SCAN-D4": 4.4, "LC-ωPBE-D3(BJ)": 9.8, "ωB97M-V in C-PCM": 25.3}, "energy_without_thermal_terms_by_ωB97M-V_kJ_per_mol": -33.3, "centre": "Mo6", "centre's_charge": 2.02, "centre's_neighbours": [{"atoms": "Mo6–O5", "group": "OH(Mo), which leaves", "length_ang": 3.838, "bond_order": 0, "charge": -0.77, "hydrogen_bonds_accepted": 1}, {"atoms": "Mo6–O7", "group": "O", "length_ang": 1.69, "bond_order": 1.76, "charge": -0.59, "hydrogen_bonds_accepted": 0}, {"atoms": "Mo6–O8", "group": "O", "length_ang": 1.699, "bond_order": 1.68, "charge": -0.61, "hydrogen_bonds_accepted": 1}, {"atoms": "Mo6–O9", "group": "OH", "length_ang": 1.838, "bond_order": 0.97, "charge": -0.74, "hydrogen_bonds_accepted": 0}, {"atoms": "Mo6–F10", "group": "F", "length_ang": 1.873, "bond_order": 0.65, "charge": -0.52, "hydrogen_bonds_accepted": 0}]}], "barrier": {"at_25_C_kJ_per_mol": {"ωB97M-V": 41.6, "PBE0-D3(BJ)": 40.9, "r²SCAN-D4": 35.5, "LC-ωPBE-D3(BJ)": 42.3, "ωB97M-V in C-PCM": 48.3}, "range_over_the_methods_kJ_per_mol": 12.8, "that_range_as_percent_of_ωB97M-V's_barrier": 31, "by_ωB97M-V_it_runs": "from the separate reactants to saddle 1", "its_parts_by_ωB97M-V_kJ_per_mol": {"energy_in_a_vacuum": -14.8, "the_continuum": 22.2, "zero_point_energy": 0.0, "thermal_enthalpy": -3.9, "minus_T_times_entropy": 38.2}, "the_same_rise_by_the_structures'_B3LYP-D4_kJ_per_mol": 46.5}, "rates": [{"celsius": 25, "barrier_by_ωB97M-V_kJ_per_mol": 41.6, "log10_of_the_rate_per_second_with_1_mol_per_L_of_etchant": {"ωB97M-V": 5.5, "PBE0-D3(BJ)": 5.6, "r²SCAN-D4": 6.6, "LC-ωPBE-D3(BJ)": 5.4, "ωB97M-V in C-PCM": 4.3}}, {"celsius": 80, "barrier_by_ωB97M-V_kJ_per_mol": 48.6, "log10_of_the_rate_per_second_with_1_mol_per_L_of_etchant": {"ωB97M-V": 5.7, "PBE0-D3(BJ)": 5.8, "r²SCAN-D4": 7.5, "LC-ωPBE-D3(BJ)": 5.6, "ωB97M-V in C-PCM": 5.6}}], "net_reaction": {"about": "That bond's reaction with the neutral reagent, between separate molecules in the continuum with no explicit water, each at 1 mol/L but for water, which is pure. Against eight measured equilibria, ωB97M-V's net reactions are 28 kJ/mol (109%) too favourable for the four in which HF replaces a borate's OH, and 6 (47%) off on average for the rest. Against the NBS tables (Wagman et al., J. Phys. Chem. Ref. Data 11, Suppl. 2, 1982), ωB97M-V in SMD hydrates a lone HF 14 kJ/mol (43%) too weakly, and a water 4 kJ/mol (16%) too strongly, which by itself makes the side with HF too high.", "smiles": "F + [O]=[Mo](=[O])([OH])[O][Mo](=[O])(=[O])[OH] >> [O]=[Mo](=[O])([OH])[F] + [O]=[Mo](=[O])([OH])[OH]", "free_energy_at_25_C_kJ_per_mol": {"ωB97M-V": -15.1, "PBE0-D3(BJ)": -8.4, "r²SCAN-D4": -15.9, "LC-ωPBE-D3(BJ)": -12.6, "CCSD(T)": 0.5, "ωB97M-V in C-PCM": -13.3}, "energy_without_thermal_terms_by_ωB97M-V_kJ_per_mol": -7.0}, "other_saddles_or_held_points": {"about": "These are the structures' own B3LYP-D4 energies, with no thermal terms, above the reactants' complex. None is on the paths above.", "list": [{"between": ["the reactants' complex", "the products' complex"], "is_a_saddle": true, "energy_kJ_per_mol": 52.0, "changing_bonds_ang": ["O–H 1.19", "Mo–F 2.21", "F–H 1.17"]}]}, "starts_in_the_search": 11518, "series": ["MO₂(OH)–OMO₂OH, in which what changes is the element M", "MoO₂(OH)–OMoO₂OH with each etchant"], "structures_ang": {"the separate cluster": ["O 0.013 0.832 -2.370", "Mo 0.244 -0.690 -1.662", "O 1.974 -1.318 -1.981", "O -0.847 -1.778 -2.377", "O -0.124 -0.597 0.179", "Mo -0.273 0.577 1.640", "O 0.750 1.913 1.423", "O 0.221 -0.248 3.037", "O -2.016 1.222 1.820", "H 2.702 -0.685 -2.125", "H -2.645 0.774 2.417"], "the reactants' complex": ["O 1.809 2.579 -0.269", "Mo 1.144 1.082 -0.678", "O -0.439 1.341 -1.294", "O 2.159 0.243 -1.990", "O 1.023 0.017 0.850", "Mo -0.323 -0.929 1.791", "O -1.291 0.183 2.630", "O 0.374 -1.990 2.915", "O -1.349 -1.929 0.605", "F -2.504 -0.125 -1.168", "H 3.083 0.509 -2.156", "H -1.959 -1.431 0.011", "H -1.725 0.449 -1.247"], "saddle 1": ["O 1.793 2.666 -0.335", "Mo 1.205 1.171 -0.832", "O -0.391 1.382 -1.600", "O 2.391 0.332 -1.976", "O 0.780 0.136 0.578", "Mo -0.680 -0.885 1.463", "O -1.553 0.169 2.456", "O 0.341 -1.742 2.508", "O -1.765 -2.350 0.960", "F -1.721 -0.116 -0.360", "H 3.271 0.704 -2.182", "H -2.539 -2.138 0.408", "H -1.132 0.670 -1.088"], "intermediate 1": ["O 1.493 0.167 -2.556", "Mo 0.697 -0.856 -1.463", "O 1.827 -1.380 -0.298", "O -0.013 -2.358 -2.320", "O -0.628 0.097 -0.568", "Mo -0.997 1.385 0.790", "O 0.205 2.562 0.696", "O -2.367 2.091 0.082", "O 0.206 -0.189 1.958", "F -1.662 1.404 2.573", "H -0.210 -2.332 -3.275", "H 0.487 0.034 2.860", "H 0.962 -0.623 1.521"], "saddle 2": ["O 2.375 -2.619 -0.079", "Mo 1.164 -1.553 0.467", "O 1.941 0.113 0.765", "O 0.463 -2.265 2.055", "O -0.046 -1.414 -0.717", "Mo -1.019 1.796 -1.115", "O -1.847 3.248 -1.326", "O 0.417 2.146 -0.274", "O -2.121 0.704 -0.101", "F -0.596 1.074 -2.785", "H -0.466 -2.086 2.293", "H -1.708 -0.056 0.357", "H 1.442 0.912 0.459"], "the products' complex": ["O 1.510 1.606 2.854", "Mo 0.807 0.932 1.466", "O 1.844 1.152 0.140", "O -0.814 1.804 1.166", "O 0.535 -0.935 1.620", "Mo -0.631 -0.632 -2.023", "O -1.693 -1.373 -3.110", "O -1.453 0.671 -1.306", "O -0.171 -1.893 -0.766", "F 0.855 0.013 -2.964", "H -1.196 1.637 0.271", "H 0.066 -1.630 0.172", "H 0.342 -1.351 2.481"]}, "run_times": ["search by a learned potential (OrbMol-v2) plus a model of solvation, 4 runs (11 to 13 atoms): 103 to 827 s each on 16 vCPUs (AMD EPYC, Intel Xeon).", "convergence of saddles, with the descents to their ends, by B3LYP-D4 in C-PCM water, in PySCF, 7 runs (13 atoms): 385 to 2,217 s each on 8 vCPUs (AMD EPYC).", "relaxation of the lowest candidates by B3LYP-D4 in C-PCM water, in PySCF, 4 runs (11 to 13 atoms): 279 to 548 s each on 8 vCPUs (AMD EPYC, Intel Xeon).", "vibrations by B3LYP-D4 in C-PCM water, in PySCF, 6 runs (11 to 13 atoms): 165 to 384 s each on 16 vCPUs (AMD EPYC, Intel Xeon).", "def2-TZVPD single points in PySCF, in four functionals in SMD water, and in ωB97M-V also in C-PCM and a vacuum, 11 runs (2 to 13 atoms): 11 to 776 s each on 4 vCPUs (AMD EPYC, Intel Xeon).", "search by a learned potential (OrbMol-v2) plus a model of solvation, 3 runs (2 to 7 atoms): 11 to 157 s each on 4 vCPUs (AMD EPYC).", "relaxation of the lowest candidates by B3LYP-D4 in C-PCM water, in PySCF, 3 runs (2 to 7 atoms): 12 to 100 s each on 4 vCPUs (AMD EPYC).", "vibrations by B3LYP-D4 in C-PCM water, in PySCF, 3 runs (2 to 7 atoms): 7 to 69 s each on 4 vCPUs (AMD EPYC, Intel Xeon)."]}